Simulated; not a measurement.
{"formula": "Rb3NpPu2Se6", "space_group": "C2/m", "property": "Mössbauer parameters", "of": {"nucleus": "237Np"}, "method": {"name": "r²SCAN+rVV10", "program": "dft", "known_error": "In our tests its isomer shifts missed 6 measured ones by 6 mm/s on average, of a range of 92."}, "notes": ["The parameters are for atoms at rest. They are calculated with harder PAW data than usual. Velocities are for the γ ray of 59.54 keV. The coupling is eQVzz, for the ground level's tabulated quadrupole moment Q of +3886 mb (Stone, IAEA, INDC(NDS)-0833, 2021).", "The isomer shift is against NpAl₂, from the density at the nucleus by a straight line that is fitted to the measured shifts of 6 sites. So few sites, of which only one is in a metal, make the known error itself unsure. The one of Np(VI) was missed by 16 mm/s when it was left out of the fit. We haven't compared this nucleus's calculated couplings with measured ones.", "Spin–orbit coupling is left out, which can move the gradients at and beside Np and Pu. In our tests it moved some heavy elements' by next to nothing, and Bi's in Bi₂Se₃ by over half.", "The gradients are those of the magnetic state, whose order, uneven filling of the orbitals or slight distortion can give a site a gradient or an asymmetry that the structure's symmetry forbids.", "The remaining notes are on the crystal's structure and ground state.", "A partly filled 5f shell has several states in r²SCAN, and a calculation can end in one that is up to 0.1 eV per atom above the lowest, with another gap and another ranking of the magnetic orders.", "The ground state's moments on neptunium and plutonium are the spins alone, without the orbital moments that spin–orbit coupling brings. The real moments on neptunium and plutonium, and their order, may be quite different, or they may vanish.", "r²SCAN puts the filled 5f levels of neptunium and plutonium too high and the empty ones too low, so the real gap may be much wider than r²SCAN's.", "r²SCAN+rVV10 can choose the wrong magnetic order, or give one to a crystal that really has none."], "caution": "The crystal's structure or ground state is in some doubt; see the notes after the results.", "structure": {"cell": {"a": 7.465, "b": 13.029, "c": 8.247, "beta": 107.68}, "sites": [["Rb", "2a", 0, 0, 0], ["Rb", "4g", 0, 0.3331, 0], ["Np", "2d", 0, 0.5, 0.5], ["Pu", "4h", 0, 0.1666, 0.5], ["Se", "4i", 0.2319, 0, 0.7001], ["Se", "8j", 0.2337, 0.3336, 0.6999]], "relaxed_in": "r²SCAN+rVV10", "starting_structure": "a calculated one from the Alexandria database"}, "values": {"sites": {"Np": {"isomer_shift_mm_per_s": 23, "quadrupole_coupling_mm_per_s": null}}}, "ground_state": {"method": "r²SCAN+rVV10", "program": "dft", "energy_above_hull_meV_per_atom": 0, "magnetic_order": "ferromagnetic", "kind_of_order_is_decided_in_this_method": false}, "notes_on_the_results": {"notes": ["At Np the calculation gives a quadrupole coupling eQVzz of +21.26 mm/s, from Vzz = +10.9 at 57° to its shortest bond (to Se) and η = 0.04, with Vzz in 10²¹ V/m².", "No quadrupole coupling is given as a value, since the f shell may be partly filled, and this calculation can't be relied on for which of its orbitals are filled.", "No hyperfine field is given, since at Np it usually comes mostly from the 5f electrons' orbital moment, which needs spin–orbit coupling.", "The remaining notes are on the crystal's structure and ground state.", "The magnetic order is undecided, since the states that were compared may fill their orbitals differently."]}, "run_times": {"this_property": ["r²SCAN+rVV10 single point with electric field gradients (12 atoms, 96 k-points, spin-polarised, 800 eV cutoff): 1.7 h on 32 vCPUs (Intel Xeon)."]}}